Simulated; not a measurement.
{"material": "amorphous SiO₂/largely crystalline HfO₂ with an oxide layer of 75% Tm and 25% Po", "family": "dipole layers between amorphous silica and largely crystalline hafnia", "design": {"dopant": "Po", "codopant": "Tm", "share": 75}, "added_cations_1e14_per_cm2": {"Po": 1.81, "Tm": 5.44}, "method": "Learned potentials made this structure. NEP89 quenched the two films, and PET-MAD relaxed them, and then, with every mass set to 25 u, melted the middle of the stack at 5000 K, held it at 3200 K for 4.5 ps, cooled it to 1400 K in 9 ps and then to 100 K, and relaxed it. r²SCAN in our DFT code at 500 eV (PAW, Γ point, dipole correction) then relaxed it for up to 12 steps, towards 0.12 eV/Å. Atoms tagged 0 stayed where the potentials put them, and those tagged 2 moved as one body. The undoped stacks' and crystalline oxides' values were calculated beforehand in our DFT code, with the same PAW files. A threshold shift is the vacuum step of a blank, which is the same stack with a layer of HfO₂, less this stack's. The learned potential is poor for open 4f shells, so it melted Lu in place of Tm, and only the DFT relaxation tells the two apart. There Tm is trivalent, with its 4f electrons held in the core, so their levels are left out of the gap.", "check_against_measurements": "This method missed its check: for six elements, differences between mean shifts were 0.32 V off, where 0.25 was allowed and predicting no change gives 0.44. That supports a large change's direction, and not its size. The other quantities are unchecked. No measured shift was compared for Po. No measured shift was compared for Tm.", "limits": "There is no silicon channel, gate metal or fixed charge, and the layer was put at the interface by hand. The potentials have no explicit long-range electrostatics. PET-MAD's energies favour large dipoles more than r²SCAN's do, so it probably exaggerates differences between layers. The slab's free faces can set its gap. The melt's height is fixed by an assumed volume for each oxide, which the added thickness mostly repeats.", "note": "This is one small glass. Its step scatters from glass to glass by 0.6 to 1.2 V, depending on the layer, so only the mean of many is a prediction. A state's shares are as our DFT code divides it among the atoms, and another division would give other shares.", "caution": "Some of these results are doubtful; see the notes after them.", "zero_of_the_shifts": "The blank only adds HfO₂ to HfO₂, which should shift nothing, yet its vacuum step lies 0.26 ± 0.05 V from that of the stack with no layer, for an unknown cause. So the zero of these shifts is unsure by about that much, and those from the blank were mostly more negative than the measured ones.", "threshold_shift_of_all_cells_V": {"mean": -0.529, "standard_error": 0.073, "cells": 125, "mean_from_the_stack_with_no_layer": -0.262}, "r2SCAN": {"vacuum_step_hafnia_less_silica_eV": -0.951, "slab_gap_eV": 3.736, "highest_filled_state_shares": {"O": 0.95, "Si": 0.0, "Hf": 0.05, "Tm": 0.0, "Po": 0.0}, "lowest_empty_state_shares": {"O": 0.47, "Si": 0.01, "Hf": 0.1, "Tm": 0.02, "Po": 0.41}, "threshold_shift_V": -0.194, "largest_force_left_eV_per_angstrom": 0.088, "dopants": {"Po": {"effective_coordination_number": 3.2, "oxygen_bond_angstrom": 2.037, "share_of_its_oxygens_on_Si": 0.14, "share_of_its_oxygens_on_Hf": 1.0}, "Tm": {"effective_coordination_number": 5.51, "oxygen_bond_angstrom": 2.229, "share_of_its_oxygens_on_Si": 0.48, "share_of_its_oxygens_on_Hf": 0.69}}, "Si_O_Si_bridges": 41, "oxygens_on_one_Si": 14, "O_O_bonds": 0}, "structure_from_the_learned_potentials": {"cell_angstrom": [10.5, 10.5, 29.0], "elements": "O O O O O O O O O Si O O Si Si O Si Si Si O O O O O O O Si O O O O O Si O O O O O O O O O O Si Si Si O Si O O O Si O O O Si Si O O Si Si Si O Si O Si Si O O Si O Si Si O Hf O O Hf Hf Hf O O Hf Hf O O O O Hf O O O O Hf Hf Hf Hf Hf O O O O Hf Hf O O O Hf O Hf O O O Hf Hf O O Hf O O Hf O Hf O O O Hf Hf O O O O O O Hf O O O O O O O O O O O Tm O O O O Tm O Tm O Tm Po Po O O O Tm O O O Tm", "tags": "011011101101010001010010001001110010000111001101111111010001000001001111211122121221111211221111112221122222122211212222221212211111221222121111111111111111111111111", "positions_angstrom": [[2.528, 2.356, 7.79], [2.596, 8.306, 10.732], [8.759, 9.813, 10.819], [9.384, 2.866, 5.517], [1.152, 4.405, 14.61], [9.586, 1.353, 12.24], [10.361, 9.659, 13.139], [5.701, 1.542, 8.175], [5.735, 2.205, 10.907], [1.458, 7.523, 9.938], [9.777, 0.232, 5.787], [1.153, 6.145, 10.815], [1.121, 2.605, 8.564], [9.941, 10.362, 11.747], [4.651, 5.591, 5.247], [5.046, 5.304, 8.401], [5.757, 1.38, 6.562], [9.03, 8.823, 9.572], [10.267, 6.33, 7.602], [6.502, 2.258, 13.349], [6.161, 8.542, 7.905], [0.676, 4.146, 8.407], [4.905, 0.774, 17.609], [8.3, 8.687, 6.235], [2.06, 7.514, 8.388], [2.782, 2.344, 6.171], [3.333, 0.341, 10.778], [6.246, 7.569, 5.462], [6.214, 5.723, 7.37], [7.694, 7.86, 9.66], [10.413, 8.022, 9.868], [10.152, 5.732, 11.349], [2.756, 3.814, 5.483], [6.211, 10.37, 6.088], [7.831, 2.499, 9.493], [10.495, 1.789, 7.722], [9.468, 9.701, 8.241], [2.093, 6.323, 6.078], [4.251, 1.66, 5.949], [5.461, 5.022, 17.505], [1.4, 2.276, 10.117], [5.201, 8.985, 10.325], [6.706, 8.83, 6.408], [8.045, 3.649, 6.103], [3.814, 9.31, 11.109], [0.808, 10.434, 10.866], [3.29, 5.213, 6.066], [6.133, 7.21, 17.295], [10.017, 0.164, 15.75], [5.156, 6.579, 9.439], [1.924, 1.083, 11.12], [5.546, 3.988, 9.157], [6.152, 7.72, 12.843], [10.314, 3.308, 16.892], [1.117, 7.121, 7.117], [5.842, 3.224, 12.191], [1.428, 1.684, 5.522], [7.371, 4.934, 5.275], [9.78, 4.975, 8.369], [10.11, 4.188, 14.126], [6.162, 5.963, 5.764], [6.855, 2.518, 6.127], [9.676, 9.382, 6.67], [8.59, 4.231, 7.543], [10.389, 1.69, 6.091], [6.056, 7.958, 9.388], [3.717, 4.89, 7.596], [0.492, 8.458, 6.425], [5.282, 8.78, 13.622], [9.393, 5.036, 9.997], [6.231, 2.524, 9.372], [5.96, 1.16, 14.401], [3.555, 9.157, 23.753], [5.267, 1.097, 19.521], [8.288, 2.894, 18.704], [5.349, 3.023, 19.135], [1.806, 2.756, 23.323], [1.807, 8.005, 23.32], [7.436, 5.565, 16.312], [7.058, 6.716, 23.689], [1.843, 1.929, 15.364], [3.555, 5.341, 22.222], [5.306, 8.004, 23.321], [0.372, 7.998, 16.234], [0.206, 2.552, 19.675], [3.223, 6.982, 17.809], [7.3, 3.604, 16.291], [0.06, 0.092, 22.222], [0.04, 0.057, 20.084], [8.445, 8.411, 18.191], [0.054, 3.907, 23.746], [5.305, 9.472, 21.933], [1.689, 1.16, 19.499], [5.378, 4.988, 19.46], [1.794, 3.631, 16.633], [10.329, 9.367, 17.596], [0.426, 0.891, 14.193], [3.528, 5.433, 20.081], [0.057, 6.718, 23.689], [3.558, 1.467, 23.695], [1.807, 4.221, 21.931], [8.929, 6.942, 19.527], [4.38, 6.436, 16.157], [8.808, 9.476, 21.929], [1.808, 1.494, 21.741], [8.81, 6.746, 21.735], [8.806, 2.754, 23.316], [0.057, 9.159, 23.747], [8.888, 1.286, 19.658], [7.053, 3.905, 23.742], [5.303, 1.493, 21.735], [7.057, 1.466, 23.686], [9.908, 4.105, 18.667], [1.933, 6.496, 19.192], [5.306, 6.744, 21.737], [6.827, 1.128, 15.745], [5.304, 2.755, 23.316], [8.806, 4.224, 21.928], [8.812, 1.496, 21.733], [0.056, 5.34, 22.221], [1.809, 6.743, 21.737], [7.056, 0.089, 22.22], [8.974, 0.403, 17.911], [3.556, 3.908, 23.748], [7.144, 5.667, 20.083], [7.055, 5.341, 22.22], [3.556, 0.09, 22.226], [8.767, 5.699, 17.961], [2.852, 6.874, 14.936], [8.927, 5.166, 14.669], [2.549, 2.257, 17.929], [3.502, 0.38, 20.1], [1.809, 9.469, 21.929], [8.808, 8.008, 23.317], [7.054, 0.365, 20.057], [3.556, 6.716, 23.692], [0.057, 1.466, 23.692], [5.304, 4.222, 21.926], [1.594, 10.305, 17.937], [7.057, 9.157, 23.746], [1.348, 4.974, 18.077], [10.403, 5.532, 20.097], [5.959, 5.715, 14.959], [9.224, 6.743, 12.118], [4.452, 3.86, 12.586], [8.712, 1.936, 16.364], [4.469, 1.685, 14.909], [3.952, 9.112, 12.72], [5.017, 8.422, 15.235], [0.312, 7.828, 19.035], [7.445, 6.204, 13.217], [9.725, 2.626, 14.407], [3.03, 0.473, 16.448], [10.192, 4.378, 12.386], [8.691, 3.012, 11.275], [1.245, 7.991, 14.44], [7.012, 8.835, 16.519], [7.987, 7.501, 15.374], [1.918, 1.669, 12.641], [7.095, 4.291, 12.02], [5.365, 2.918, 16.761], [3.606, 4.227, 15.866], [6.052, 10.213, 13.716], [1.996, 9.856, 14.813], [3.02, 3.182, 13.876]]}, "structure_after_r2SCAN": {"cell_angstrom": [10.5, 10.5, 29.0], "elements": "O O O O O O O O O Si O O Si Si O Si Si Si O O O O O O O Si O O O O O Si O O O O O O O O O O Si Si Si O Si O O O Si O O O Si Si O O Si Si Si O Si O Si Si O O Si O Si Si O Hf O O Hf Hf Hf O O Hf Hf O O O O Hf O O O O Hf Hf Hf Hf Hf O O O O Hf Hf O O O Hf O Hf O O O Hf Hf O O Hf O O Hf O Hf O O O Hf Hf O O O O O O Hf O O O O O O O O O O O Tm O O O O Tm O Tm O Tm Po Po O O O Tm O O O Tm", "tags": "011011101101010001010010001001110010000111001101111111010001000001001111211122121221111211221111112221122222122211212222221212211111221222121111111111111111111111111", "positions_angstrom": [[2.528, 2.356, 7.79], [2.564, 8.336, 10.726], [8.778, 9.837, 10.812], [9.384, 2.866, 5.517], [1.155, 4.564, 14.493], [9.598, 1.406, 12.215], [10.376, 9.733, 13.136], [5.701, 1.542, 8.175], [5.936, 2.309, 10.932], [1.456, 7.524, 9.927], [9.777, 0.232, 5.787], [1.174, 6.122, 10.765], [1.121, 2.605, 8.564], [9.951, 10.41, 11.735], [4.651, 5.591, 5.247], [5.046, 5.304, 8.401], [5.757, 1.38, 6.562], [9.032, 8.83, 9.578], [10.267, 6.33, 7.602], [6.569, 2.564, 13.332], [6.161, 8.542, 7.905], [0.676, 4.146, 8.407], [4.973, 1.034, 17.529], [8.3, 8.687, 6.235], [2.06, 7.514, 8.388], [2.782, 2.344, 6.171], [3.344, 0.377, 10.735], [6.246, 7.569, 5.462], [6.214, 5.723, 7.37], [7.688, 7.876, 9.674], [10.414, 8.026, 9.854], [10.162, 5.746, 11.298], [2.756, 3.814, 5.483], [6.211, 10.37, 6.088], [7.892, 2.524, 9.413], [10.495, 1.789, 7.722], [9.468, 9.701, 8.241], [2.093, 6.323, 6.078], [4.251, 1.66, 5.949], [5.47, 5.268, 17.429], [1.425, 2.31, 10.11], [5.168, 9.004, 10.276], [6.706, 8.83, 6.408], [8.045, 3.649, 6.103], [3.792, 9.336, 11.069], [0.818, 10.476, 10.858], [3.29, 5.213, 6.066], [6.219, 7.457, 17.177], [10.02, 0.291, 15.694], [5.158, 6.578, 9.438], [1.943, 1.119, 11.102], [5.553, 3.979, 9.132], [6.284, 8.005, 12.77], [10.34, 3.533, 16.785], [1.117, 7.121, 7.117], [5.857, 3.45, 12.13], [1.428, 1.684, 5.522], [7.371, 4.934, 5.275], [9.78, 4.975, 8.369], [10.113, 4.29, 14.048], [6.162, 5.963, 5.764], [6.855, 2.518, 6.127], [9.676, 9.382, 6.67], [8.59, 4.231, 7.543], [10.389, 1.69, 6.091], [6.051, 7.964, 9.388], [3.717, 4.89, 7.596], [0.492, 8.458, 6.425], [5.324, 9.014, 13.519], [9.366, 5.078, 9.972], [6.29, 2.544, 9.331], [6.0, 1.381, 14.293], [3.6, 9.434, 23.656], [5.32, 1.357, 19.44], [8.343, 3.121, 18.602], [5.381, 3.284, 19.072], [1.851, 3.033, 23.226], [1.852, 8.282, 23.223], [7.491, 5.706, 16.228], [7.103, 6.993, 23.592], [1.864, 2.094, 15.295], [3.6, 5.618, 22.125], [5.351, 8.281, 23.224], [0.482, 8.181, 16.221], [0.265, 2.799, 19.567], [3.294, 7.254, 17.726], [7.262, 3.757, 16.224], [0.105, 0.368, 22.125], [0.108, 0.31, 19.986], [8.513, 8.619, 18.061], [0.099, 4.184, 23.649], [5.35, 9.748, 21.836], [1.753, 1.419, 19.4], [5.411, 5.244, 19.385], [1.817, 3.848, 16.544], [10.408, 9.594, 17.55], [0.45, 1.006, 14.154], [3.562, 5.685, 19.985], [0.102, 6.994, 23.592], [3.602, 1.744, 23.598], [1.852, 4.497, 21.834], [8.969, 7.162, 19.434], [4.458, 6.706, 16.068], [8.853, 9.752, 21.832], [1.853, 1.771, 21.644], [8.854, 7.023, 21.638], [8.851, 3.031, 23.218], [0.102, 9.435, 23.65], [8.946, 1.527, 19.57], [7.098, 4.182, 23.645], [5.348, 1.769, 21.638], [7.102, 1.742, 23.589], [9.96, 4.337, 18.564], [1.99, 6.74, 19.078], [5.351, 7.02, 21.64], [6.924, 1.183, 15.579], [5.349, 3.032, 23.219], [8.85, 4.5, 21.831], [8.857, 1.772, 21.636], [0.101, 5.617, 22.124], [1.854, 7.019, 21.64], [7.101, 0.366, 22.123], [9.017, 0.613, 17.847], [3.601, 4.185, 23.651], [7.186, 5.929, 19.981], [7.1, 5.617, 22.123], [3.601, 0.367, 22.129], [8.795, 5.911, 17.86], [2.927, 7.09, 14.869], [8.938, 5.265, 14.603], [2.632, 2.502, 17.821], [3.554, 0.637, 20.008], [1.854, 9.746, 21.832], [8.852, 8.284, 23.22], [7.104, 0.628, 19.969], [3.601, 6.992, 23.595], [0.102, 1.743, 23.595], [5.349, 4.499, 21.829], [1.66, 10.558, 17.844], [7.102, 9.433, 23.649], [1.398, 5.21, 17.969], [10.43, 5.77, 19.996], [6.012, 5.934, 14.876], [9.336, 6.82, 12.095], [4.404, 3.981, 12.418], [8.719, 2.13, 16.31], [4.524, 1.915, 14.836], [3.926, 9.131, 12.673], [5.113, 8.697, 15.137], [0.359, 8.06, 18.972], [7.502, 6.428, 13.173], [9.736, 2.738, 14.35], [3.107, 0.659, 16.346], [10.148, 4.394, 12.321], [8.553, 3.025, 11.302], [1.293, 8.156, 14.42], [7.186, 9.0, 16.371], [8.098, 7.636, 15.23], [1.954, 1.734, 12.608], [7.059, 4.548, 11.926], [5.299, 3.173, 16.709], [3.623, 4.405, 15.755], [5.947, 10.52, 13.447], [2.032, 10.02, 14.754], [3.013, 3.34, 13.791]]}, "notes_on_the_results": {"known_limit": "Where our DFT code holds a lanthanide's 4f shell in the core, it uses pslibrary's PAW files with an added f projector. That projector was set by agreement with VASP, so a repeat in VASP isn't wholly independent. "}, "run_times": ["melt and quench of 2 cells with the learned potential PET-MAD, 64 runs (165 atoms): 2,279 to 7,648 s each on 4 vCPUs (AMD EPYC, Intel Xeon).", "r²SCAN relaxation in our DFT code, 127 runs (165 atoms): 363 to 1,879 s each on 16 vCPUs (AMD EPYC, Intel Xeon).", "HSE06 single point in our DFT code, 4 runs (165 atoms): 775 to 1,304 s each on 16 vCPUs (AMD EPYC, Intel Xeon)."]}